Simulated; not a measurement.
{"material": "amorphous SiO₂/largely crystalline HfO₂ with an oxide layer of 75% Eu and 25% Ga", "family": "dipole layers between amorphous silica and largely crystalline hafnia", "design": {"dopant": "Ga", "codopant": "Eu", "share": 75}, "added_cations_1e14_per_cm2": {"Eu": 5.44, "Ga": 1.81}, "method": "Learned potentials made this structure. NEP89 quenched the two films, and PET-MAD relaxed them, and then, with every mass set to 25 u, melted the middle of the stack at 5000 K, held it at 3200 K for 4.5 ps, cooled it to 1400 K in 9 ps and then to 100 K, and relaxed it. r²SCAN in VASP at 420 eV (PAW, Γ point, dipole correction) then relaxed it for up to 12 steps, towards 0.12 eV/Å. Atoms tagged 0 stayed where the potentials put them, and those tagged 2 moved as one body. A threshold shift is the vacuum step of a blank, which is the same stack with a layer of HfO₂, less this stack's. The learned potential is poor for open 4f shells, so it melted Y in place of Eu, and only the DFT relaxation tells the two apart. There Eu is trivalent, with its 4f electrons held in the core, so their levels are left out of the gap. Our DFT code has no PAW file of Eu, Gd or Yb with 4f in the core, so VASP calculated these cells. The undoped ones are our DFT code's.", "check_against_measurements": "This method missed its check: for six elements, differences between mean shifts were 0.32 V off, where 0.25 was allowed and predicting no change gives 0.44. That supports a large change's direction, and not its size. The other quantities are unchecked. No measured shift was compared for Eu. No measured shift was compared for Ga.", "limits": "There is no silicon channel, gate metal or fixed charge, and the layer was put at the interface by hand. The potentials have no explicit long-range electrostatics. PET-MAD's energies favour large dipoles more than r²SCAN's do, so it probably exaggerates differences between layers. The slab's free faces can set its gap. The melt's height is fixed by an assumed volume for each oxide, which the added thickness mostly repeats.", "note": "This is one small glass. Its step scatters from glass to glass by 0.6 to 1.2 V, depending on the layer, so only the mean of many is a prediction. A state's shares are of its weight inside VASP's PAW spheres, and another division would give other shares.", "zero_of_the_shifts": "The blank only adds HfO₂ to HfO₂, which should shift nothing, yet its vacuum step lies 0.26 ± 0.05 V from that of the stack with no layer, for an unknown cause. So the zero of these shifts is unsure by about that much, and those from the blank were mostly more negative than the measured ones.", "threshold_shift_of_all_cells_V": {"mean": -0.338, "standard_error": 0.074, "cells": 128, "mean_from_the_stack_with_no_layer": -0.073}, "r2SCAN": {"vacuum_step_hafnia_less_silica_eV": -1.722, "slab_gap_eV": 3.748, "highest_filled_state_shares": {"O": 0.96, "Si": 0.01, "Hf": 0.0, "Eu": 0.02, "Ga": 0.01}, "lowest_empty_state_shares": {"O": 0.23, "Si": 0.0, "Hf": 0.77, "Eu": 0.0, "Ga": 0.0}, "threshold_shift_V": 0.082, "largest_force_left_eV_per_angstrom": 0.107, "dopants": {"Eu": {"effective_coordination_number": 5.56, "oxygen_bond_angstrom": 2.296, "share_of_its_oxygens_on_Si": 0.39, "share_of_its_oxygens_on_Hf": 0.52}, "Ga": {"effective_coordination_number": 4.33, "oxygen_bond_angstrom": 1.916, "share_of_its_oxygens_on_Si": 0.38, "share_of_its_oxygens_on_Hf": 0.38}}, "Si_O_Si_bridges": 44, "oxygens_on_one_Si": 9, "O_O_bonds": 0}, "HSE06_on_that_structure": {"slab_gap_eV": 4.924}, "structure_from_the_learned_potentials": {"cell_angstrom": [10.5, 10.5, 29.0], "elements": "O O Si O Si O Si O O O O Si O Si O O Si O O O O O O Si O O O O Si O O O Si Si Si O O Si O O Si O Si O O Si Si O O Si O Si Si O Si Si O O O O O O O O O O O Si O O Si Si O O Hf Hf O O O Hf Hf O O O O Hf Hf O Hf O Hf Hf O O O O O O O Hf Hf O O O O O O O O O Hf Hf O O O Hf Hf O O Hf O Hf O O O O Hf O Hf Hf O Hf Hf O O O O O Hf O Hf O O O Eu Eu Eu O O O Eu O O O Ga O O Ga O O Eu O O Eu", "tags": "00001100111011010101000000110000100001011011001110101111010001100100101011122122111212212221211121221111211112211212122221222111222112221212122111111111111111111111", "positions_angstrom": [[2.664, 7.051, 7.416], [5.564, 3.476, 7.887], [6.219, 0.589, 6.917], [2.446, 10.055, 8.827], [4.011, 2.937, 11.787], [6.216, 1.055, 10.487], [6.163, 3.412, 6.386], [1.375, 8.033, 5.383], [8.074, 9.865, 9.979], [6.503, 6.847, 10.005], [1.636, 7.864, 12.616], [8.824, 4.387, 7.204], [5.958, 7.558, 12.355], [8.002, 1.83, 14.496], [7.292, 1.156, 8.029], [1.474, 5.515, 11.245], [5.41, 6.345, 5.893], [4.162, 7.389, 9.511], [6.736, 7.254, 5.584], [0.144, 9.553, 10.194], [0.376, 8.959, 7.634], [8.032, 5.595, 7.884], [9.531, 3.603, 8.445], [0.558, 3.048, 8.467], [3.46, 4.846, 8.465], [6.916, 9.828, 6.182], [4.891, 3.376, 13.06], [3.195, 6.165, 14.314], [0.179, 8.973, 6.036], [4.008, 6.889, 5.199], [3.392, 2.081, 8.487], [5.607, 4.732, 5.569], [1.197, 3.927, 11.316], [7.649, 8.38, 6.374], [3.836, 6.4, 8.342], [9.908, 4.815, 6.064], [5.872, 1.86, 5.92], [9.197, 8.864, 10.599], [5.21, 6.528, 7.492], [1.724, 7.702, 9.927], [9.373, 2.216, 11.86], [7.77, 8.082, 7.985], [5.185, 7.61, 10.799], [9.027, 7.344, 9.988], [9.162, 8.438, 5.737], [3.307, 0.58, 7.865], [7.779, 6.85, 9.0], [9.161, 8.868, 12.231], [10.414, 1.096, 12.307], [0.934, 4.253, 5.958], [2.447, 3.269, 12.116], [4.21, 3.451, 8.751], [7.607, 0.893, 9.657], [1.678, 6.344, 16.483], [1.216, 9.01, 9.064], [5.327, 0.179, 11.521], [0.987, 2.714, 5.337], [4.505, 3.484, 10.358], [1.383, 4.032, 7.488], [1.86, 5.415, 5.325], [4.829, 0.07, 7.613], [1.236, 3.135, 9.896], [8.683, 1.89, 10.386], [2.594, 0.757, 6.41], [7.766, 3.491, 6.405], [10.2, 3.645, 11.863], [0.278, 0.039, 5.529], [2.464, 6.873, 5.796], [4.974, 9.277, 10.817], [0.528, 1.597, 7.718], [2.152, 6.987, 11.351], [1.073, 1.298, 6.188], [0.873, 0.66, 16.992], [4.53, 3.29, 20.133], [2.325, 9.607, 20.187], [2.419, 8.638, 23.38], [0.949, 8.641, 21.987], [2.648, 0.298, 14.339], [8.92, 8.649, 21.78], [2.421, 1.636, 23.38], [6.01, 8.585, 19.574], [2.409, 0.86, 19.301], [10.384, 7.14, 20.109], [1.274, 10.389, 23.801], [8.758, 0.019, 18.251], [2.42, 5.134, 23.378], [10.337, 3.387, 22.265], [1.051, 3.35, 20.139], [7.674, 5.14, 23.364], [3.718, 6.887, 23.75], [5.083, 6.889, 22.275], [0.945, 2.12, 18.471], [3.717, 10.387, 23.755], [2.377, 8.411, 18.712], [7.696, 7.658, 18.982], [0.848, 8.951, 15.079], [8.92, 1.639, 21.782], [9.348, 2.602, 18.676], [0.952, 5.137, 21.982], [5.081, 10.388, 22.277], [2.786, 4.295, 20.057], [0.251, 10.199, 20.193], [7.441, 10.012, 20.264], [9.442, 5.732, 17.483], [3.666, 8.642, 21.794], [4.017, 0.769, 16.961], [10.211, 8.402, 17.823], [2.889, 3.1, 18.23], [3.286, 8.376, 16.085], [6.196, 8.64, 21.981], [5.084, 3.388, 22.274], [9.054, 3.789, 17.054], [0.702, 3.622, 17.064], [6.198, 1.637, 21.988], [4.925, 7.08, 20.146], [10.339, 6.889, 22.263], [9.193, 8.868, 19.575], [8.971, 6.892, 23.733], [6.528, 10.386, 23.799], [7.673, 8.64, 23.366], [8.924, 5.14, 21.78], [0.49, 6.669, 18.238], [1.273, 3.389, 23.801], [8.969, 10.391, 23.743], [3.67, 1.635, 21.794], [4.619, 10.224, 19.982], [7.969, 1.29, 19.567], [6.35, 1.789, 18.698], [7.675, 1.637, 23.37], [10.335, 10.391, 22.267], [3.718, 3.384, 23.75], [4.367, 1.557, 18.842], [3.728, 7.186, 17.673], [6.198, 5.14, 21.98], [6.528, 3.392, 23.796], [1.276, 6.886, 23.796], [8.2, 8.246, 15.568], [8.968, 3.39, 23.736], [2.475, 10.244, 16.185], [3.67, 5.134, 21.794], [2.609, 4.384, 16.62], [0.952, 1.64, 21.985], [6.53, 6.89, 23.794], [2.386, 5.76, 18.807], [7.329, 6.829, 16.868], [4.542, 1.459, 14.277], [5.598, 4.325, 15.252], [5.485, 8.107, 17.684], [5.892, 10.436, 13.038], [3.625, 3.239, 15.45], [7.43, 8.819, 13.615], [6.049, 6.42, 14.765], [9.048, 2.563, 15.513], [8.18, 2.373, 12.966], [2.013, 7.437, 14.928], [6.498, 2.204, 15.004], [4.349, 5.413, 16.971], [4.718, 6.73, 13.483], [7.258, 4.579, 16.668], [8.344, 0.234, 14.577], [0.821, 9.854, 12.971], [3.804, 6.819, 11.7], [4.074, 1.247, 11.851], [9.542, 9.87, 16.296]]}, "structure_after_r2SCAN": {"cell_angstrom": [10.5, 10.5, 29.0], "elements": "O O Si O Si O Si O O O O Si O Si O O Si O O O O O O Si O O O O Si O O O Si Si Si O O Si O O Si O Si O O Si Si O O Si O Si Si O Si Si O O O O O O O O O O O Si O O Si Si O O Hf Hf O O O Hf Hf O O O O Hf Hf O Hf O Hf Hf O O O O O O O Hf Hf O O O O O O O O O Hf Hf O O O Hf Hf O O Hf O Hf O O O O Hf O Hf Hf O Hf Hf O O O O O Hf O Hf O O O Eu Eu Eu O O O Eu O O O Ga O O Ga O O Eu O O Eu", "tags": "00001100111011010101000000110000100001011011001110101111010001100100101011122122111212212221211121221111211112211212122221222111222112221212122111111111111111111111", "positions_angstrom": [[2.664, 7.051, 7.416], [5.564, 3.476, 7.887], [6.219, 0.589, 6.917], [2.446, 10.055, 8.827], [3.948, 2.824, 11.753], [6.185, 1.027, 10.451], [6.163, 3.412, 6.386], [1.375, 8.033, 5.383], [8.061, 9.852, 9.958], [6.48, 6.808, 9.959], [1.565, 7.607, 12.667], [8.824, 4.387, 7.204], [5.866, 7.396, 12.288], [7.893, 1.648, 14.379], [7.292, 1.156, 8.029], [1.417, 5.413, 11.128], [5.41, 6.345, 5.893], [4.122, 7.415, 9.48], [6.736, 7.254, 5.584], [0.138, 9.548, 10.17], [0.376, 8.959, 7.634], [8.032, 5.595, 7.884], [9.531, 3.603, 8.445], [0.558, 3.048, 8.467], [3.46, 4.846, 8.465], [6.916, 9.828, 6.182], [4.853, 3.19, 13.019], [3.145, 5.829, 14.171], [0.179, 8.973, 6.036], [4.008, 6.889, 5.199], [3.392, 2.081, 8.487], [5.607, 4.732, 5.569], [1.146, 3.837, 11.313], [7.649, 8.38, 6.374], [3.836, 6.4, 8.342], [9.908, 4.815, 6.064], [5.872, 1.86, 5.92], [9.188, 8.832, 10.522], [5.21, 6.528, 7.492], [1.691, 7.7, 9.955], [9.298, 2.193, 11.838], [7.77, 8.082, 7.985], [5.154, 7.551, 10.748], [9.033, 7.311, 9.93], [9.162, 8.438, 5.737], [3.307, 0.58, 7.865], [7.765, 6.829, 8.971], [9.165, 8.754, 12.142], [10.329, 1.068, 12.282], [0.934, 4.253, 5.958], [2.398, 3.195, 12.117], [4.21, 3.451, 8.751], [7.586, 0.883, 9.64], [1.494, 6.022, 16.247], [1.224, 9.004, 9.05], [5.278, 0.128, 11.444], [0.987, 2.714, 5.337], [4.464, 3.459, 10.364], [1.383, 4.032, 7.488], [1.86, 5.415, 5.325], [4.829, 0.07, 7.613], [1.198, 3.03, 9.909], [8.648, 1.892, 10.35], [2.594, 0.757, 6.41], [7.766, 3.491, 6.405], [10.146, 3.612, 11.876], [0.278, 0.039, 5.529], [2.464, 6.873, 5.796], [4.989, 9.213, 10.756], [0.528, 1.597, 7.718], [2.095, 6.863, 11.314], [1.073, 1.298, 6.188], [0.759, 0.372, 16.819], [4.327, 2.885, 19.928], [2.12, 9.219, 19.966], [2.197, 8.21, 23.141], [0.727, 8.213, 21.747], [2.512, -0.022, 14.2], [8.698, 8.221, 21.54], [2.199, 1.208, 23.14], [5.795, 8.198, 19.398], [2.209, 0.461, 19.087], [10.184, 6.734, 19.889], [1.052, 9.961, 23.561], [8.564, -0.338, 18.124], [2.198, 4.706, 23.138], [10.115, 2.959, 22.025], [0.894, 2.95, 19.97], [7.452, 4.712, 23.125], [3.496, 6.459, 23.51], [4.861, 6.461, 22.035], [0.739, 1.765, 18.3], [3.495, 9.959, 23.516], [2.146, 8.041, 18.472], [7.477, 7.269, 18.863], [0.725, 8.683, 14.986], [8.698, 1.211, 21.543], [9.137, 2.221, 18.547], [0.73, 4.709, 21.742], [4.859, 9.96, 22.037], [2.596, 3.919, 19.816], [0.064, 9.776, 19.983], [7.213, 9.625, 20.076], [9.296, 5.415, 17.276], [3.444, 8.214, 21.555], [3.852, 0.42, 16.75], [9.973, 8.054, 17.638], [2.692, 2.721, 18.044], [3.167, 8.028, 15.877], [5.973, 8.212, 21.741], [4.862, 2.96, 22.034], [8.862, 3.483, 16.976], [0.5, 3.314, 16.974], [5.976, 1.209, 21.748], [4.696, 6.667, 19.913], [10.117, 6.461, 22.023], [8.974, 8.478, 19.376], [8.748, 6.464, 23.493], [6.305, 9.958, 23.559], [7.45, 8.212, 23.126], [8.701, 4.712, 21.54], [0.329, 6.363, 18.017], [1.051, 2.961, 23.561], [8.747, 9.963, 23.503], [3.448, 1.207, 21.554], [4.388, 9.816, 19.779], [7.738, 0.909, 19.409], [6.121, 1.364, 18.521], [7.453, 1.209, 23.13], [10.113, 9.963, 22.028], [3.496, 2.956, 23.51], [4.147, 1.176, 18.648], [3.551, 6.841, 17.479], [5.976, 4.712, 21.74], [6.306, 2.964, 23.556], [1.054, 6.458, 23.556], [8.067, 8.025, 15.4], [8.746, 2.962, 23.496], [2.296, 9.861, 16.018], [3.447, 4.706, 21.554], [2.372, 4.068, 16.471], [0.729, 1.212, 21.746], [6.307, 6.462, 23.554], [2.178, 5.392, 18.582], [7.206, 6.534, 16.688], [4.404, 1.177, 14.273], [5.404, 4.082, 15.122], [5.283, 7.794, 17.516], [5.819, 10.339, 12.95], [3.376, 2.947, 15.303], [7.361, 8.65, 13.456], [5.942, 6.188, 14.664], [8.963, 2.31, 15.419], [8.068, 2.326, 12.904], [1.883, 7.122, 14.671], [6.408, 1.938, 14.96], [4.131, 5.057, 16.861], [4.636, 6.498, 13.375], [7.092, 4.255, 16.581], [8.279, 0.067, 14.355], [0.738, 9.748, 12.861], [3.734, 6.72, 11.616], [3.971, 1.135, 11.725], [9.39, 9.66, 16.13]]}, "run_times": ["melt and quench of 2 cells with the learned potential PET-MAD, 64 runs (164 atoms): 2,820 to 4,438 s each on 4 vCPUs (AMD EPYC, Intel Xeon).", "r²SCAN relaxation in VASP, 128 runs (164 atoms): 998 to 4,667 s each on 16 vCPUs (AMD EPYC, Intel Xeon).", "HSE06 single point in VASP, 4 runs (164 atoms): 1,735 to 1,908 s each on 16 vCPUs (AMD EPYC, Intel Xeon)."]}